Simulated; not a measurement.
{"formula": "Sc5NbC4", "space_group": "C2/m", "property": "plasma frequency and Fermi velocity", "method": {"name": "r²SCAN", "program": "The DFT code and BoltzTraP2 26.3.1", "known_error": "In our tests on 28 metals, its plasma frequencies missed the measured ones by 13% in the median and were mostly too high, most of all in the magnets Fe and FeSn, at 1.7 and 2.6 times the measured."}, "notes": ["BoltzTraP2 interpolated the bands from 2799 irreducible k-points. The sums over the Fermi surface are at 300 K, without spin–orbit coupling. The plasma frequency is Drude's, unscreened. All electrons are taken to have one mean free path λ, which isn't calculated. Correlations that make electrons heavier are left out."], "structure": {"cell": {"a": 14.276, "b": 3.264, "c": 6.582, "beta": 103.25}, "sites": [["Sc", "2a", 0, 0, 0], ["Sc", "4i", 0.3335, 0, 0.6477], ["Sc", "4i", 0.3397, 0, 0.1862], ["Nb", "2c", 0, 0, 0.5], ["C", "4i", 0.1639, 0, 0.5859], ["C", "4i", 0.4994, 0, 0.7443]], "relaxed_in": "r²SCAN", "starting_structure": "a calculated one from the Alexandria database"}, "values": {"plasma_frequency_eV": 1.95, "rms_fermi_velocity_1e5_m_per_s": 2.59, "resistivity_times_mean_free_path_1e-16_ohm_m2": 37.9, "lowest_plasma_frequency_eV": 1.49, "highest_plasma_frequency_eV": 2.3, "resistivity_times_mean_free_path_along_best_axis_1e-16_ohm_m2": 28.1, "resistivity_times_mean_free_path_along_worst_axis_1e-16_ohm_m2": 70.3}, "ground_state": {"method": "r²SCAN", "program": "dft", "energy_above_hull_meV_per_atom": 18, "magnetic_order": "none"}, "notes_on_the_results": {"notes": ["The plasma frequency is 2.30 eV along b, 1.99 at 17° from a and 1.49 at 17° from the normal to the ab plane, with a root mean square of 1.95. On their own k-mesh, these sums have 0.32 states per eV and atom at the Fermi level.", "The resistivity times λ is 28.1 × 10⁻¹⁶ Ω m² along b, 34.1 at 5° from a and 70.3 at 5° from the normal to the ab plane, with a harmonic mean of 37.9."]}, "run_times": {"this_property": ["r²SCAN single point with band energies, 8 runs (10 atoms, 288 k-points): from 9 s (bands at 157 k-points) to 22 s (bands at 1,399 k-points) on 16 vCPUs (AMD EPYC), summing to 2.0 min.", "BoltzTraP2, band interpolation and Boltzmann transport, 4 runs (10 atoms, 4 bands): from 4 s (157 irreducible k-points) to 55 s (2,799 irreducible k-points) on 4 vCPUs, summing to 70 s.", "Together these used 37 vCPU-minutes."]}}